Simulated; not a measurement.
{"formula": "Cr2RhN", "space_group": "P-6m2", "property": "magnetic moments under pressure", "method": {"name": "r²SCAN, from cells of slightly less and more volume with the shape and atoms relaxed, at 0 K", "program": "dft", "known_error": "In our tests of r²SCAN on three strongly magnetic metals, the net moment's fall with pressure was within 12% of the measured one in two of them, but three times too small in YFe₂, and in 29 crystals whose d ln m/d ln V was 1 or more, another meta-GGA found no magnetic order in half, and typically differed by a factor of two in the rest."}, "notes": ["r²SCAN can give V, Cr or Mn moments that are too large, or that the real metal lacks, and may then make it far too soft. In one test, on ten metals in which a third or more of the atoms were of those elements and had at least 1 μB, three bulk moduli were 24 to 43% below the measured ones, and the rest within 18%.", "The remaining notes are on the crystal's structure and ground state.", "A non-collinear magnetic order, of which none was calculated, may be lower.", "r²SCAN can give a metal moments that are too large, or that the real one lacks, and can choose the wrong order."], "caution": "The crystal's structure or ground state is in some doubt; see the notes after the results.", "values": {"log_moment_slope_with_log_volume": 1.24, "hydrostatic_bulk_modulus_GPa": 205}, "structure": {"cell": {"a": 2.763, "c": 6.767}, "sites": [["Cr", "2g", 0, 0, 0.3156], ["Rh", "1c", "1/3", "2/3", 0], ["N", "1f", "2/3", "1/3", 0.5]], "relaxed_in": "r²SCAN", "starting_structure": "a calculated one from the Alexandria database"}, "ground_state": {"method": "r²SCAN", "program": "dft", "energy_above_hull_meV_per_atom": 92, "magnetic_order": "antiferromagnetic"}, "notes_on_the_results": {"notes": ["With 2% less and more volume (steps of 0.02 in ln V), and the shape and atoms relaxed, in the same magnetic order, the pressure changes by +4.28 and −3.91 GPa, which is a bulk modulus of 205 GPa. Each 1% of volume changes a by 0.38% and c by 0.25%.", "The integral of the spin density's size, which is 1.37 μB per atom, changes by −2.55% when squeezed and by +2.42% when stretched, so d ln m/d ln V is 1.24.", "The remaining notes are on the crystal's structure and ground state.", "In its magnetic order, a distortion strains the crystal by up to 0.4% and shifts atoms by up to 0.05 Å, which is averaged out in the structure that is given."]}, "run_times": {"this_property": ["r²SCAN relaxation in a fixed cell, 6 runs (16 atoms, 504 k-points, spin-polarised): from 25 s (1 step) to 3.7 min (4 steps) on 16 vCPUs, summing to 10 min."]}}